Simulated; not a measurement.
{"formula": "InAl2P3", "space_group": "Cc", "property": "point defect", "of": {"defect": "Er on In's site"}, "method": {"name": "HSE06 supercell at one k-point, with the atoms held where r²SCAN left them after a search in PBEsol, and corrected for its size, with the 4f electrons of Er held in the core, as many as Er³⁺ has", "program": "VASP 6.6.1, with our DFT code for the band gap and the permittivities, and pydefect 0.10.1 for the correction", "known_error": "This sort of defect wasn't checked systematically, but donors' levels deeper than 0.1 eV were 0.3 eV from measured ones on average, and anion vacancies' 0.5 eV; any level at which the 4f shell of Er gains or loses an electron is missing, and so is any charge that needs one."}, "notes": ["Charges from +2 to −4 were calculated, in a supercell of 48 atoms whose images lie 10.5 Å apart. There, at one mean-value k-point, away from Γ, VASP relaxed 26 defect structures with PBEsol, and then, with r²SCAN, the best at each charge that the defect held. A relaxation stops, often at its first step in the second functional, once it is predicted to gain under 4 meV more in the first or 8 meV in the second, and that gain is counted. One that runs out of steps may have up to 50 meV left. The size correction (after Kumagai and Oba) uses a static permittivity of 10.4 to 10.5 by axis.", "VASP then ran HSE06 on one of the defect's structures and on the perfect cell, with the atoms held. Those are the states that were stable in r²SCAN or might become so, and the hybrid hasn't tested any other charge. The valence-band top is the perfect cell's highest level, moved by r²SCAN's step from its k-point to the true top, and the gap of 2.3 eV is HSE06's by our DFT code.", "The 4f electrons of Er are held in the core, so any band edge, level or trapping that they would bring is left out.", "An electron that might trap itself beside it wasn't sought. Only the nearest neighbours are listed, so longer bonds may be left out.", "The remaining notes are on the crystal's structure and ground state.", "The gap in r²SCAN is typically 20 to 30% too narrow, by our tests."], "values": {"host_band_gap_eV": 2.32, "stable_charges": [0], "transition_levels": []}, "structure": {"cell": {"a": 6.87, "b": 11.917, "c": 6.865, "beta": 109.34}, "sites": [["In", "4a", 0, 0.0863, 0], ["Al", "4a", 0.0002, 0.4172, 1], ["Al", "4a", 0.0007, 0.2535, 0.5006], ["P", "4a", 0.1067, 0.4179, 0.3672], ["P", "4a", 0.1331, 0.2609, 0.869], ["P", "4a", 0.137, 0.093, 0.3906]], "relaxed_in": "r²SCAN", "starting_structure": "a calculated one from the Alexandria database"}, "ground_state": {"method": "r²SCAN", "program": "our DFT code", "energy_above_hull_meV_per_atom": 3, "magnetic_order": "none"}, "notes_on_the_results": {"notes": ["The defect is neutral at every Fermi level, with no level found in the gap. No positive state was found to be stable in the gap. No negative state was found to be stable in the gap.", "Counting from the valence-band top, the study from r²SCAN's energies, in the same gap, has no level in the gap.", "At a charge of 0, it has 4 P at 2.65 to 2.67 Å, where In had 4 P at 2.55 Å."]}, "run_times": {"this_property": ["Our DFT code, r²SCAN single point (12 atoms, 36 k-points): 9 s on 4 vCPUs (Intel Xeon 6975P-C).", "Our DFT code, HSE06 single point (12 atoms, 36 k-points): 42 s on 16 vCPUs (AMD EPYC).", "Our DFT code, r²SCAN single point with band energies (12 atoms, 80 k-points, bands at 4 k-points): 13 s on 4 vCPUs (Intel Xeon Platinum 8375C).", "Our DFT code, r²SCAN DFPT Γ-point phonons, permittivity and Born charges with their ground state (12 atoms, 4×4×4 k-mesh, 6×6×6 k-mesh for the density and further k-points of its own for the field's response): 7 s on one H100 GPU.", "pydefect, finite-size charge corrections, 26 runs: 2 to 3 s each on 4 vCPUs, summing to 54 s.", "Its runs, timed or not, include those on the perfect crystal, and the semilocal search for the defect's structures."]}}